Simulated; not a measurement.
{"formula": "Tl3Ce3US8", "space_group": "R-3m", "property": "electric field gradients and quadrupole couplings", "method": {"name": "r²SCAN+rVV10", "program": "dft", "known_error": "In our tests on 74 crystals, none a known magnet or with a U, 83 quadrupole couplings lay typically 10% from the measured ones, but small ones can be far off, and in four salts with nearly degenerate d orbitals Fe's Mössbauer splittings were mostly 1.6 to 3 times too large."}, "notes": ["The gradients are for atoms at rest. Vzz is the tensor's principal value of largest size. A coupling is the size of eQVzz/h, for the isotope's tabulated quadrupole moment Q (Stone, IAEA, INDC(NDS)-0833, 2021). A site's number counts its element's sites in the structure's order.", "Spin–orbit coupling is left out, which can move the gradients at and beside Tl, Ce and U. In our tests it moved some heavy elements' by next to nothing, and Bi's in Bi₂Se₃ by over half.", "We haven't compared a gradient at Tl with measurement, so the known error doesn't cover it.", "The remaining notes are on the crystal's structure and ground state.", "r²SCAN leaves the 4f electron of trivalent Ce at the Fermi level, which can make an insulator a metal. A partly filled 4f shell has several states in r²SCAN, and a calculation can end in one that is up to 0.1 eV per atom above the lowest.", "A partly filled 5f shell has several states in r²SCAN, and a calculation can end in one that is up to 0.1 eV per atom above the lowest, with another gap and another ranking of the magnetic orders.", "The ground state's moments on uranium are the spins alone, without the orbital moments that spin–orbit coupling brings. The real moments on uranium, and their order, may be quite different, or they may vanish.", "r²SCAN puts the filled 5f levels of uranium too high and the empty ones too low, so the real gap may be much wider than r²SCAN's.", "r²SCAN+rVV10 can choose the wrong magnetic order, or give one to a crystal that really has none."], "caution": "Some of these results are doubtful; see the notes after them.", "values": {"sites": {"Tl": {"Vzz_1e21_V_per_m2": -6.36, "asymmetry": 0.17}, "Ce": {"Vzz_1e21_V_per_m2": null}, "U": {"Vzz_1e21_V_per_m2": null}, "S1": {"Vzz_1e21_V_per_m2": 1.48, "asymmetry": 0.09, "Vzz_axis": "along c", "isotope": "33S", "quadrupole_coupling_size_MHz": 2.48, "highest_NQR_line_MHz": 1.24}, "S2": {"Vzz_1e21_V_per_m2": -1.76, "asymmetry": 0.85, "isotope": "33S", "quadrupole_coupling_size_MHz": 2.95, "highest_NQR_line_MHz": 1.64}}}, "structure": {"cell": {"a": 8.332, "c": 22.142}, "sites": [["Tl", "9d", 0.5, 0, 0.5], ["Ce", "9e", 0.5, 0, 0], ["U", "3a", 0, 0, 0], ["S", "6c", 0, 0, 0.2648], ["S", "18h", 0.1595, 0.8405, 0.0661]], "relaxed_in": "r²SCAN+rVV10", "starting_structure": "a calculated one from the Alexandria database"}, "ground_state": {"method": "r²SCAN+rVV10", "program": "dft", "energy_above_hull_meV_per_atom": 52, "magnetic_order": "ferromagnetic", "kind_of_order_is_decided_in_this_method": false}, "notes_on_the_results": {"notes": ["In 10²¹ V/m², Vzz comes out as +6.43 (asymmetry 0.23) at Ce and +12.9 (asymmetry 0.11) at U. That isn't given as a value, since the f shell may be partly filled, and this calculation can't be relied on for which of its orbitals are filled.", "By Löwdin's projections, S1's p orbital along the axis of Vzz holds 1.54 electrons, and the two across it 1.57 each on average; S2's p orbital along the axis of Vzz holds 1.56 electrons, and the two across it 1.54 each on average. These counts move charge from anions to cations, so they compare only between sites with like neighbours, and to about 0.03 electron. In our tests an imbalance of under 0.2 electron followed the gradient poorly.", "The gradients are those of the magnetic state, whose order, uneven filling of the orbitals or slight distortion can give a site a gradient or an asymmetry that the structure's symmetry forbids. Where it makes a site's atoms differ, the largest is given. Vzz runs from −1.76 to +1.45 at S2, from −6.36 to −6.11 at Tl and from +6.18 to +6.43 at Ce. An NQR line leaves out the hyperfine field of that order, which would split it.", "Where the asymmetry is near 1, Vzz's sign and axis say little.", "The remaining notes are on the crystal's structure and ground state.", "The magnetic order is undecided, since no other order was obtained on this structure.", "A distortion to a lower symmetry strains the crystal by up to 0.3% and shifts atoms by up to 0.01 Å, which is averaged out in the structure that is given."]}, "run_times": {"this_property": ["r²SCAN+rVV10 single point with electric field gradients, with its SCF unconverged (15 atoms, 96 k-points, spin-polarised): 4.7 min on 16 vCPUs (AMD EPYC).", "r²SCAN+rVV10 single point with electric field gradients (15 atoms, 96 k-points, spin-polarised): 9.8 min on 16 vCPUs (Intel Xeon).", "r²SCAN+rVV10 single point, with its SCF unconverged (15 atoms, 96 k-points, spin-polarised): 2.5 min on 16 vCPUs (AMD EPYC).", "r²SCAN+rVV10 single point (15 atoms, 96 k-points, spin-polarised): 11 min on 16 vCPUs (Intel Xeon).", "Together these used 7.5 vCPU-hours."]}}